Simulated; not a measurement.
{"conductor": "Ni (fcc)", "space_group": "Fm-3m (225)", "shape": "a free-standing (111) film", "atoms_in_the_bare_cut's_repeat": "Ni7", "nominal_thickness_nm_at_PBEsol's_lattice": 1.4, "series": ["The (111) films of Ni (fcc)"], "about": "The ballistic conductance counts the channels that are open along the current, with the atoms at rest. It's the most that this perfect periodic structure could pass, with ideal contacts, and isn't a resistivity: a real line conducts far less once it's longer than a mean free path, and roughness can scatter its surface's states most.", "method": "Plane-wave PAW DFT in VASP, in PBEsol, r²SCAN and RPBE, at 450 eV, with the datasets Ni, about 15 Å of vacuum and no dipole correction. The structure is PBEsol's, and in r²SCAN and RPBE it's scaled evenly to that method's own bulk volume, without being relaxed again. The self-consistent run, which gives the work function, has a Gaussian smearing of 0.06 eV, and k-points that span 60 Å or more. In its fixed potential we took the bands and their slopes at 980 k-points in PBEsol, on a mesh that is 2 times as fine near the Fermi level. Our own script then continued each level linearly across its cell of that mesh, found the chemical potential at 300 K, and averaged the number of open channels over the electrons' energies. The bulk's values are calculated likewise, along the same direction. The nominal thickness is that of a layer that holds the conductor's atoms at the bulk's mean volume for an atom. The excess energy is at 0 K, over as much of the bulk crystal as its atoms make. 1 fΩ m² is 10⁻¹⁵ Ω m², and one quantum is 77.5 µS.", "structure_found_by": "It's a flat cut through the crystal. It keeps PBEsol's bulk lattice along its plane, in the shortest repeat. PBEsol relaxed all its atoms, both as cut and from a shaken start with no symmetry. The shaken one ended no lower, to within 4 meV, so PBEsol then relaxed the other. Longer repeats and other packings weren't searched, so it needn't be the lowest form, and a real film might reconstruct or break up. PBEsol's relaxation has 0.1 eV of smearing, and k-points that span 40 Å or more. With those it also tried a start with parallel moments and one with mixed signs. As in the bulk, it was relaxed with moments, and the lowest state was kept. The other methods start from its moments. Each method's final run also started from larger moments, whose state is taken, with no further relaxation, if it's over 3 meV lower. Another magnetic order may be lower still.", "tests": "Our sums gave free electrons' exact conductance within 1% in one, two and three dimensions, but they can miscount at a node or a small gap, usually upwards, unless the mesh there is very fine. Several metals' bulk conductances are within about 1% of those that a second code, our DFT code, gave by another method, and CoSi's and CuAl2's within 3%. A finer mesh moved most tested bulks' by at most about 1%. In seven films, of Cu, Ru, Mo, NiAl, MoP, CoSi and NbAs, a cutoff of 600 eV, 5 Å more vacuum, denser k-points or a finer mesh for the bands moved r²SCAN's conductance by at most 1.1%, its excess energy by 0.4% and its work function by 0.03 eV (0.7%). ", "lab_check": "The conductance hasn't been checked against measurements. The work functions missed our check, on 24 clean faces of ten elements, in films of 1.5 nm or more, against Derry, Kern and Worth's recommended values (as arXiv:1902.07811 quotes them). On average r²SCAN's were 0.28 eV (5.9%) off, PBEsol's 0.20 eV (4.2%) and RPBE's 0.41 eV (8.7%), mostly too low, where our mark was 5%. Their changes between faces were 38 to 43% off, against a mark of 35%, though about 89% had the right sign.", "results": {"PBEsol": {"ballistic_conductance_along": {"[10-1]": {"in_quanta_of_2e2_over_h_per_nm_of_width": 29.2, "per_area_of_the_cross_section_per_fOhm_m2": 1.62, "the_bulk's_per_fOhm_m2": 1.9, "over_the_bulk's": 0.85, "quanta_with_the_chemical_potential_shifted_by_eV": {"-0.2": 28.8, "-0.1": 29.0, "+0.1": 30.4, "+0.2": 28.2}, "percent_in_the_up_spin": 32, "conductivity_over_the_bulk's_if_all_states_had_one_lifetime": 0.825}, "[1-21]": {"in_quanta_of_2e2_over_h_per_nm_of_width": 27.9, "per_area_of_the_cross_section_per_fOhm_m2": 1.54, "the_bulk's_per_fOhm_m2": 1.9, "over_the_bulk's": 0.815, "quanta_with_the_chemical_potential_shifted_by_eV": {"-0.2": 27.5, "-0.1": 27.6, "+0.1": 29.0, "+0.2": 26.8}, "percent_in_the_up_spin": 32, "conductivity_over_the_bulk's_if_all_states_had_one_lifetime": 0.825}}, "density_of_states_at_the_chemical_potential_per_eV_and_atom_of_the_conductor": 1.79, "the_bulk's_density_of_states": 1.67, "work_function_eV": 5.22, "excess_energy_eV_per_atom": 0.212, "excess_energy_per_nominal_surface_J_m2": 2.3, "moments_in_the_atoms'_spheres_muB": {"least": 0.61, "most": 0.66, "sum": 4.49}}, "r²SCAN": {"lengths_scaled_by": 1.0049, "ballistic_conductance_along": {"[10-1]": {"in_quanta_of_2e2_over_h_per_nm_of_width": 26.9, "per_area_of_the_cross_section_per_fOhm_m2": 1.48, "the_bulk's_per_fOhm_m2": 1.7, "over_the_bulk's": 0.874, "quanta_with_the_chemical_potential_shifted_by_eV": {"-0.2": 26.0, "-0.1": 26.6, "+0.1": 27.8, "+0.2": 27.9}, "percent_in_the_up_spin": 39, "conductivity_over_the_bulk's_if_all_states_had_one_lifetime": 0.92}, "[1-21]": {"in_quanta_of_2e2_over_h_per_nm_of_width": 25.4, "per_area_of_the_cross_section_per_fOhm_m2": 1.4, "the_bulk's_per_fOhm_m2": 1.68, "over_the_bulk's": 0.833, "quanta_with_the_chemical_potential_shifted_by_eV": {"-0.2": 24.3, "-0.1": 24.9, "+0.1": 26.4, "+0.2": 26.5}, "percent_in_the_up_spin": 38, "conductivity_over_the_bulk's_if_all_states_had_one_lifetime": 0.92}}, "density_of_states_at_the_chemical_potential_per_eV_and_atom_of_the_conductor": 0.985, "the_bulk's_density_of_states": 1.2, "work_function_eV": 4.86, "excess_energy_eV_per_atom": 0.196, "excess_energy_per_nominal_surface_J_m2": 2.09, "moments_in_the_atoms'_spheres_muB": {"least": 0.73, "most": 0.81, "sum": 5.42}}, "RPBE": {"lengths_scaled_by": 1.026, "ballistic_conductance_along": {"[10-1]": {"in_quanta_of_2e2_over_h_per_nm_of_width": 28.2, "per_area_of_the_cross_section_per_fOhm_m2": 1.52, "the_bulk's_per_fOhm_m2": 1.74, "over_the_bulk's": 0.872, "quanta_with_the_chemical_potential_shifted_by_eV": {"-0.2": 27.9, "-0.1": 27.8, "+0.1": 29.5, "+0.2": 27.1}, "percent_in_the_up_spin": 33, "conductivity_over_the_bulk's_if_all_states_had_one_lifetime": 0.862}, "[1-21]": {"in_quanta_of_2e2_over_h_per_nm_of_width": 26.7, "per_area_of_the_cross_section_per_fOhm_m2": 1.44, "the_bulk's_per_fOhm_m2": 1.73, "over_the_bulk's": 0.832, "quanta_with_the_chemical_potential_shifted_by_eV": {"-0.2": 26.5, "-0.1": 26.4, "+0.1": 28.0, "+0.2": 25.6}, "percent_in_the_up_spin": 33, "conductivity_over_the_bulk's_if_all_states_had_one_lifetime": 0.862}}, "density_of_states_at_the_chemical_potential_per_eV_and_atom_of_the_conductor": 1.81, "the_bulk's_density_of_states": 1.73, "work_function_eV": 4.82, "excess_energy_eV_per_atom": 0.164, "excess_energy_per_nominal_surface_J_m2": 1.68, "moments_in_the_atoms'_spheres_muB": {"least": 0.65, "most": 0.7, "sum": 4.77}}}, "agreement_on_the_conductance_per_area": {"[10-1]": {"range_across_methods_as_percent_of_their_mean": 9, "it_is": "below the bulk's in every method"}, "[1-21]": {"range_across_methods_as_percent_of_their_mean": 10, "it_is": "below the bulk's in every method"}}, "inside_the_film": {"about": "In PBEsol. The shares of the conductance along [10-1] weigh each state by its projections on the atoms' spheres, which favour d orbitals.", "layers": 7, "spacings_of_the_top_layers_in_the_bulk_and_here_A": [[1.999, 1.974], [1.999, 1.999], [1.999, 2.005]], "percent_of_the_conductance_by_layer_from_the_top": [["Ni", 15.2], ["Ni", 14.0], ["Ni", 13.7], ["Ni", 14.2], ["Ni", 13.7], ["Ni", 14.0], ["Ni", 15.2]]}, "structure_in_PBEsol": {"repeat_A": [[2.4478, 0.0, 0.0], [1.2239, 2.1198, 0.0]], "currents'_directions": {"[10-1]": [1.0, 0.0, 0.0], "[1-21]": [0.0, -1.0, 0.0]}, "atoms_A": [["Ni", 0.0, 0.0, 7.522], ["Ni", 2.448, 1.413, 9.496], ["Ni", 1.224, 0.707, 11.495], ["Ni", 0.0, 0.0, 13.5], ["Ni", 2.448, 1.413, 15.505], ["Ni", 1.224, 0.707, 17.504], ["Ni", 0.0, 0.0, 19.478]], "their_moments_muB": [0.67, 0.67, 0.63, 0.62, 0.63, 0.67, 0.67]}, "run_times": ["PBEsol relaxation of a bulk crystal, in VASP, 2 runs (1 atoms): 11 to 24 s each on 16 vCPUs (AMD EPYC, Intel Xeon).", "PBEsol bands of a bulk crystal, in VASP (1 atoms): 44 s on 16 vCPUs (AMD EPYC).", "r²SCAN relaxation of a bulk crystal, in VASP, 2 runs (1 atoms): 54 to 55 s each on 16 vCPUs (AMD EPYC, Intel Xeon).", "r²SCAN bands of a bulk crystal, in VASP (1 atoms): 229 s on 16 vCPUs (AMD EPYC).", "RPBE relaxation of a bulk crystal, in VASP, 2 runs (1 atoms): 16 to 18 s each on 16 vCPUs (AMD EPYC, Intel Xeon).", "RPBE bands of a bulk crystal, in VASP (1 atoms): 101 s on 16 vCPUs (AMD EPYC).", "PBEsol relaxation of a film, in VASP, 3 runs (7 atoms): 100 to 834 s each on 16 vCPUs (AMD EPYC, Intel Xeon).", "PBEsol single point of a film, in VASP, 3 runs (7 atoms): 106 to 120 s each on 16 vCPUs (AMD EPYC, Intel Xeon).", "PBEsol bands of a film, in VASP (7 atoms): 2,014 s on 16 vCPUs (AMD EPYC).", "PBEsol single point of a bulk crystal, in VASP (1 atoms): 68 s on 16 vCPUs (AMD EPYC).", "r²SCAN bands of a film, in VASP (7 atoms): 4,655 s on 16 vCPUs (AMD EPYC).", "r²SCAN single point of a film, in VASP (7 atoms): 897 s on 16 vCPUs (Intel Xeon).", "r²SCAN single point of a bulk crystal, in VASP (1 atoms): 268 s on 16 vCPUs (AMD EPYC).", "RPBE bands of a film, in VASP (7 atoms): 2,358 s on 16 vCPUs (AMD EPYC).", "RPBE single point of a film, in VASP (7 atoms): 144 s on 16 vCPUs (AMD EPYC).", "RPBE single point of a bulk crystal, in VASP (1 atoms): 100 s on 16 vCPUs (AMD EPYC)."]}